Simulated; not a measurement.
{"formula": "CeMn2B6", "space_group": "Immm", "property": "orbital make-up of the electronic states", "method": {"name": "r²SCAN, with Löwdin's projections of the states", "program": "our DFT code", "known_error": "In our tests on 61 crystals, our DFT code and VASP agreed within 0.05 eV on a centre and 1 point on a share nine times in ten, but another choice of orbitals often changes a share by 10 to 60% of itself, and typically moves a centre by 0.1 eV, or by 0.3 for an early metal's d and 0.7 for a metal's p."}, "notes": ["Our DFT code projects the states on free atoms' orbitals, made orthogonal by Löwdin's method, and our own script averages over energy, so counts and shares are approximate.", "A shell's centre is the mean energy of the middle 80% of its filled states, over all its element's atoms, and its marks are the means around their 10% and 90% points. Its count includes its share of the bonds, so a formally empty shell has one too.", "Energies are from the Fermi level, and states are counted down to −12 eV, or −17 for Ce 5d and B 2p. A shell may have gaps between its marks, so its centre is a mean and needn't be a level. Weight in a distant band can pull a mark far out, and the centre too.", "Densities of states are of both spins, and are converged to about 5%, except beside narrow peaks and in dips. Those at the Fermi level are averaged over about 0.1 eV, so beside a steep edge they take in its tail.", "The rest of the states lies in shells that aren't named, such as most elements' outer s, or in no orbital, as between the atoms. Most metals' empty p shells aren't projected on, so their neighbours' counts and shares take in part of that weight.", "The d shell of Ce is wide enough to take in part of the neighbours' states, so its weight in the filled states and at the Fermi level can be too high.", "These states are calculated without spin–orbit coupling, which would split Ce 4f.", "The remaining notes are on the crystal's structure and ground state.", "r²SCAN leaves the 4f electron of trivalent Ce at the Fermi level, which can make an insulator a metal. A partly filled 4f shell has several states in r²SCAN, and a calculation can end in one that is up to 0.1 eV per atom above the lowest.", "r²SCAN can give a metal moments that are too large, or that the real one lacks, and can choose the wrong order."], "values": {"filled_shells": {"Ce 5d": {"electrons_per_atom": 2.2, "centre_eV": -4.0, "lower_mark_eV": -10.2, "upper_mark_eV": -0.8}, "Ce 4f": {"electrons_per_atom": 1.1, "centre_eV": -0.85, "lower_mark_eV": -3.4, "upper_mark_eV": -0.1}, "Mn 3d": {"electrons_per_atom": 5.7, "centre_eV": -2.72, "lower_mark_eV": -6.0, "upper_mark_eV": -0.7}, "B 2p": {"electrons_per_atom": 2.5, "centre_eV": -4.89, "lower_mark_eV": -9.7, "upper_mark_eV": -1.6}}, "states_at_the_fermi_level_per_eV_per_atom": 0.35, "mean_states_per_eV_per_atom_in_ranges_from_the_fermi_level": {"−1.5 to 0 eV": 0.44, "−0.3 to 0 eV": 0.43, "0 to 0.3 eV": 0.29, "0 to 1.5 eV": 1.1}, "shares_at_the_fermi_level_percent": {"Mn 3d": 38, "Ce 4f": 35, "B 2p": 19, "Ce 5d": 5, "the rest": 3}, "states_at_the_fermi_level_per_eV_per_atom_of_its_element": {"Ce 5d": 0.16, "Ce 4f": 1.09, "Mn 3d": 0.6, "B 2p": 0.1}}, "structure": {"cell": {"a": 3.108, "b": 6.454, "c": 8.281}, "sites": [["Ce", "2a", 0, 0, 0], ["Mn", "4j", 0.5, 0, 0.3452], ["B", "4h", 0, 0.1418, 0.5], ["B", "8l", 0, 0.235, 0.3033]], "relaxed_in": "r²SCAN", "starting_structure": "a calculated one from the Alexandria database"}, "ground_state": {"method": "r²SCAN", "program": "our DFT code", "energy_above_hull_meV_per_atom": 0, "magnetic_order": "antiferromagnetic"}, "notes_on_the_results": {"notes": ["Within 1.5 eV of the Fermi level the density of states, per eV and atom and averaged over about 0.1 eV, is highest (2.05) at +0.90 eV. It stays above half of that from +0.58 to +1.38 eV. Within 1.5 eV of the Fermi level it is lowest (0.26) at +0.15 eV."]}, "run_times": {"this_property": ["Our DFT code, r²SCAN single point with density of states (18 atoms, 330 k-points, 1,680-point k-mesh for the density of states, spin-polarised): 72 s on 16 vCPUs (Intel Xeon)."]}}